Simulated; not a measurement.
{"formula": "V12Fe3Ni", "space_group": "Pmmm", "property": "magnetocrystalline anisotropy and orbital moments", "method": {"name": "r²SCAN with spin–orbit coupling, in the projected form, by second variation, summed by tetrahedra", "program": "dft", "known_error": "On 20 ferromagnetic metals in our tests, given their measured structures and orders, it had the measured easy direction for 16 and the anisotropy constant within a factor of two for 10, but another order can reverse its sign. r²SCAN has no unique form for spins that can tilt. On 60 random magnets with small cells, in the DFT code but with smearing, older PAW data and coarser k-meshes, the spin–orbit part in its multicollinear form, which we trust less, differed from the projected form's by a median of 21%, and had the other sign for 6. In the projected form, second variation came within 10% of self-consistent runs for 56 of the 58 of those that had both."}, "notes": ["The anisotropy is for 0 K, and includes the dipolar energy. We haven't tested the orbital moments against measurements.", "An element's sites are numbered as they come in the structure.", "The remaining notes are on the crystal's structure and ground state.", "r²SCAN puts the magnetic metals Cr, Fe and Co too low in energy beside many of their compounds, so one that has been made can seem unstable, most of all where that element is among its competing phases.", "r²SCAN can give a metal moments that are too large, or that the real one lacks, and can choose the wrong order."], "caution": "The crystal's structure or ground state is in some doubt; see the notes after the results.", "structure": {"cell": {"a": 4.64, "b": 4.642, "c": 9.276}, "sites": [["V", "2m", 0, 0.2499, 0], ["V", "2n", 0, 0.2475, 0.5], ["V", "2s", 0.5, 0, 0.1259], ["V", "2s", 0.5, 0, 0.3748], ["V", "4x", 0.2491, 0.5, 0.2487], ["Fe", "1f", 0.5, 0.5, 0], ["Fe", "2q", 0, 0, 0.2514], ["Ni", "1h", 0.5, 0.5, 0.5]], "relaxed_in": "r²SCAN", "starting_structure": "a guess, made by putting other elements into another crystal's structure, and relaxing or resizing it with learned potentials"}, "values": {"anisotropy_constant_MJ_per_m3": 0.055, "anisotropy_energy_meV_per_magnetic_atom": 0.023, "easy_axis": "c", "hard_axis": "a", "direction_is_clear_of_the_k_point_error": true, "orbital_moments_μB": {"spins along c": {"V1": -0.01, "V2": -0.001, "V3": -0.011, "V4": -0.003, "V5": -0.008, "Fe1": 0.039, "Fe2": 0.033, "Ni": 0.0}, "spins along b": {"V1": -0.011, "V2": -0.004, "V3": -0.009, "V4": -0.007, "V5": -0.005, "Fe1": 0.034, "Fe2": 0.033, "Ni": 0.003}}}, "ground_state": {"method": "r²SCAN", "program": "dft", "energy_above_hull_meV_per_atom": 5, "magnetic_order": "ferrimagnetic", "kind_of_order_is_decided_in_this_method": false}, "notes_on_the_results": {"notes": ["Spin–orbit coupling is added to the collinear state by second variation. In r²SCAN the spin moments within atomic spheres are V1 −0.32, V2 −0.15, V3 −0.31, V4 −0.18, V5 −0.26, Fe1 1.69, Fe2 1.49, Ni −0.06 μB. The magnetic atoms are taken to be those of Fe1 and Fe2.", "The easiest direction is c. Spins along b cost 0.0230 meV per magnetic atom more, and along a, the hardest, 0.0425. The barrier between the first two is K = 0.055 MJ/m³, to within about 0.008 from the k-points and how they are summed.", "In meV per magnetic atom, the energy along b less that along c is made of +0.0253 from spin–orbit coupling in second variation with smearing, −0.0029 from removing the smearing and +0.0006 from the dipolar fields between the atoms (without a sample's shape). Half the change in each element's spin–orbit energy is V +0.0031, Fe +0.0180, Ni +0.0037. That splits what two elements cause together equally between them, and would add up to the first part if second order were exact.", "Orbital moments are means over a site's atoms, projected on orthogonalised (Löwdin) atomic orbitals, in second variation, and positive where parallel to the atom's spin.", "The dipolar part is summed over the spin density of the run without spin–orbit coupling. It leaves out each atom's field on itself, taking an atom to be all the points that lie nearest to it.", "In its projected form, r²SCAN sees the spin density only along the direction that is being tested, so a tilt of the spins away from that direction has no exchange field.", "The finest k-mesh has 1,728 points. The directions' energies are summed on it by tetrahedra, which have no smearing but converge more slowly with the k-mesh. The density, the spin and orbital moments and the elements' shares have a Gaussian smearing of 0.1 eV. The PAW data and the cutoff, of 561 eV, are the defaults of the DFT code.", "The remaining notes are on the crystal's structure and ground state.", "The magnetic order is undecided, since the lowest states are too close to rank with confidence."]}, "run_times": {"this_property": ["r²SCAN single point (16 atoms, 216 k-points, spin-polarised): 27 s on 8 vCPUs (Intel Xeon).", "NumPy and SciPy, dipolar sum over the spin density: 5 s on 8 vCPUs (Intel Xeon).", "r²SCAN single point with force-theorem magnetic anisotropy, continued from the converged state (16 atoms, 216 k-points, 1,728-point k-mesh for the non-self-consistent bands, spin-polarised): 5.2 min on 8 vCPUs (Intel Xeon).", "Together these used 46 vCPU-minutes."]}}